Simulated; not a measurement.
{"formula": "SrTi(PO4)2", "space_group": "C2/c", "property": "refractive index and optical absorption", "method": {"name": "r²SCAN by independent particles, moved to HSE06's gap, without excitons, local fields, phonons or spin–orbit coupling", "program": "dft", "known_error": "In our tests on 54 crystals with direct gaps over 1.2 eV, it missed the refractive index measured below the gap by 3% on average, while Abbe numbers were about a quarter too high, and absorption near the edge was often only half the measured."}, "notes": ["The onsets share the error of HSE06's gap. In our tests on 35 oxides of early transition metals to which it gave over 4 eV, HSE06's gap was always wider than the measured one, mostly an edge of absorption, by 1.0 eV on average.", "Coordinates of k are in the reciprocal axes of the conventional cell.", "The remaining notes are on the crystal's structure and ground state.", "In a wide-gap oxide of Ti, V, Nb, Ta, Mo or W, the gap in r²SCAN is typically 0 to 15% below the measured edge of absorption, by our tests."], "structure": {"cell": {"a": 16.503, "b": 5.185, "c": 8.155, "beta": 116.66}, "sites": [["Sr", "4e", 0, 0.6837, 0.25], ["Ti", "4c", 0.25, 0.25, 0], ["P", "8f", 0.1422, 0.2375, 0.2559], ["O", "8f", 0.0482, 0.2826, 0.1037], ["O", "8f", 0.1455, 0.0227, 0.8525], ["O", "8f", 0.1654, 0.4591, 0.3986], ["O", "8f", 0.2164, 0.2307, 0.1916]], "relaxed_in": "r²SCAN", "starting_structure": "a measured one from the Crystallography Open Database"}, "values": {"refractive_index_at_long_wavelengths": 1.78, "electronic_permittivity": 3.18, "refractive_index_at_589_nm": 1.82, "refractive_index_at_589_nm_by_polarisation": {"at 52° from a": 1.79, "along b": 1.8, "at 25° from c": 1.87}, "birefringence_at_long_wavelengths": 0.066, "birefringence_at_589_nm": 0.079, "abbe_number": 28, "onset_of_direct_absorption_at_1_per_μm_eV": 4.59, "onset_above_band_gap_eV": 0.05, "onset_of_direct_absorption_at_10_per_μm_eV": 4.91, "direct_absorption_at_589_nm_per_μm": 0, "efficiency_of_an_ideal_solar_cell_0.5_μm_thick_by_direct_absorption_percent": 0.0}, "ground_state": {"method": "r²SCAN", "program": "dft", "energy_above_hull_meV_per_atom": 0, "magnetic_order": "none"}, "notes_on_the_results": {"notes": ["Every transition is moved up by 1.32 eV, which makes the least direct gap 4.56 eV, as in HSE06. That is also its band gap, to within 0.02 eV.", "The transition across r²SCAN's least direct gap, at the zone-boundary point k = (1, 0, 0), is forbidden or nearly so: its Kane energy 2|p|²/m is under 0.01 eV. No transition at that point up to 3.0 eV higher has a mean Kane energy of 1 eV.", "Some polarisation reaches 1 per μm at 4.57 eV, and at 4.83 eV all of them do, a spread of 0.26 eV.", "Up to 12 eV, the mean ε₂, smoothed, has peaks of 4.4 at 5.4 eV, 2.0 at 7.1 eV and 1.9 at 9.8 eV."]}, "run_times": {"this_property": ["HSE06 single point (24 atoms, 16 k-points): 29 s on 16 vCPUs (AMD EPYC).", "r²SCAN single point with independent-particle optics, 2 runs (24 atoms, 60 k-points): 43 s (1 k-point for the optics, 57 empty bands) and 5.7 min (89 empty bands) on 4 vCPUs (AMD EPYC).", "Together these used 33 vCPU-minutes."]}}